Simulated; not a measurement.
{"formula": "La3CuAg2In3", "space_group": "P-62m", "property": "relaxed structure and formation energy", "method": {"name": "r²SCAN", "program": "dft", "known_error": "On alloys and other crystals with few anions or none in our tests, it missed measured formation enthalpies by 0.05 eV per atom and volumes by 1.5% on average. Its competing phases and elements may have used any of our builds. Put on one zero, their energies agreed within 0.13 meV per atom in nine of ten, but about one magnetic run in fifty ended in another state."}, "notes": ["A learned potential took the relaxation's first steps, and DFT finished it. No distortion of lower symmetry was looked for, except any that an order of spins or orbitals brings, so the crystal may be unstable against one.", "The hull is built from a list of measured and predicted phases of these elements, in the same method. Most of those were relaxed by a learned potential and then loosely by DFT, which in a few left the potential's cell as it was.", "In our tests the cohesive energies of 22 transition metals missed by 0.4 eV per atom on average, and a compound carries its elements' errors in proportion.", "The states at the Fermi level are averaged over about 0.1 eV.", "The formation energy is relative to double hcp La, fcc Cu, fcc Ag and tetragonal In.", "Our list of phases has no other structure of this formula, so none was compared."], "structure": {"cell": {"a": 7.774, "c": 4.326}, "sites": [["La", "3f", 0.4074, 0, 0], ["Cu", "1a", 0, 0, 0], ["Ag", "2d", "1/3", "2/3", 0.5], ["In", "3g", 0.7653, 0, 0.5]], "relaxed_in": "r²SCAN", "before_relaxation": {"source": "a calculated one from the Open Quantum Materials Database", "space_group": "P-62m", "cell": {"a": 7.857, "c": 4.306}, "sites": [["La", "3f", 0.4067, 0, 0], ["Cu", "1a", 0, 0, 0], ["Ag", "2d", "1/3", "2/3", 0.5], ["In", "3g", 0.7628, 0, 0.5]]}}, "values": {"formation_energy_eV_per_atom": -0.503, "energy_above_hull_meV_per_atom": 15, "cohesive_energy_eV_per_atom": 3.68, "band_gap_eV": 0.0, "states_at_fermi_level_per_eV_per_atom": 0.62, "unenhanced_sommerfeld_coefficient_mJ_per_K2_per_mol_of_atoms": 1.46, "density_g_per_cm3": 7.63, "volume_Å3_per_atom": 25.16, "magnetic_order": "none", "dimensions_of_bonding": 3, "is_polar": false, "nearest_neighbours_Å": {"Cu–In": 2.83, "Ag–In": 3.05, "La–Cu": 3.17}, "neighbours": {"La": "1 Cu at 3.17 Å, 4 Ag at 3.20 Å and 6 In (4 at 3.50 and 2 at 3.52 Å)", "Cu": "6 In at 2.83 Å and 3 La at 3.17 Å", "Ag": "3 In at 3.05 Å and 6 La at 3.20 Å", "In": "2 Cu at 2.83 Å, 2 Ag at 3.05 Å, 2 In at 3.16 Å and 6 La (4 at 3.50 and 2 at 3.52 Å)"}, "lowest_mixture_of_other_formulas": [{"formula": "LaAgIn", "space_group": "Imm2", "share_of_atoms": 0.6, "formation_energy_eV_per_atom": -0.546, "structure_is_from": "Alexandria"}, {"formula": "LaCu5", "space_group": "P6/mmm", "share_of_atoms": 0.133, "formation_energy_eV_per_atom": -0.137, "structure_is_from": "the Materials Project"}, {"formula": "LaIn", "space_group": "I4/mmm", "share_of_atoms": 0.133, "formation_energy_eV_per_atom": -0.66, "structure_is_from": "our own calculations"}, {"formula": "La2AgIn3", "space_group": "P3m1", "share_of_atoms": 0.133, "formation_energy_eV_per_atom": -0.631, "structure_is_from": "our own calculations"}], "energy_above_that_mixture_meV_per_atom": 15}, "notes_on_the_results": {"notes": ["Weak moments appear on a coarse mesh of k-points, but the finest leaves only a net 0.08 μB in its cell of 9 atoms, which counts as a trace."]}, "run_times": {"relaxation_and_ground_state": ["The learned potential PET-MAD, first guess at the structure, which DFT may not use (9 atoms): 14 s on 4 vCPUs (AMD EPYC).", "r²SCAN single point, 10 runs: from 13 s (9 atoms, 200 k-points, light settings) to 3.1 min (18 atoms, 100 k-points, spin-polarised, light settings) on 4 vCPUs, summing to 7.3 min.", "r²SCAN single point, 5 runs (spin-polarised): from 22 s (9 atoms, 588 k-points) to 2.3 min (18 atoms, 100 k-points, light settings) on 16 vCPUs (AMD EPYC), summing to 5.8 min.", "r²SCAN relaxation (9 atoms, 225 k-points, spin-polarised, 6 steps): 21 s on 16 vCPUs (AMD EPYC).", "r²SCAN single point with band energies (9 atoms, 225 k-points, bands at 116 k-points): 15 s on 16 vCPUs (AMD EPYC).", "Together these used 2.2 vCPU-hours."]}}